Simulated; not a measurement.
{"formula": "PbBiVO5", "space_group": "P-1", "property": "band gap", "method": {"name": "HSE06, without phonons or spin–orbit coupling, but for the values that name the coupling", "program": "dft", "known_error": "In our tests on 25 oxides of early transition metals to which it gave 2 to 4 eV, HSE06 missed the measured gap, mostly an edge of absorption, by 0.4 eV on average, and was usually too wide."}, "notes": ["HSE06's band edges were sought on its k-mesh, at points where the ground state's bands lie at or near their edges, and where its own levels pointed to a narrower gap. So a place that symmetry doesn't fix is usually taken from those bands, and is only rough.", "The change that spin–orbit coupling makes to the gap is from HSE06 made self-consistent with it.", "Coordinates of k are in the reciprocal axes of the conventional cell."], "structure": {"cell": {"a": 5.877, "b": 7.129, "c": 7.181, "alpha": 105.46, "beta": 111.28, "gamma": 99.47}, "sites": [["Pb", "2i", 0.1669, 0.1127, 0.3206], ["Bi", "2i", 0.4087, 0.7442, 0.9654], ["V", "2i", 0.1766, 0.6543, 0.3661], ["O", "2i", 0.0423, 0.4007, 0.2025], ["O", "2i", 0.0551, 0.2327, 0.6383], ["O", "2i", 0.2588, -0.0057, 0.9587], ["O", "2i", 0.3652, 0.6764, 0.622], ["O", "2i", 0.3717, 0.792, 0.2889]], "relaxed_in": "r²SCAN", "starting_structure": "a calculated one from the Materials Project"}, "values": {"band_gap_eV": 4.0, "gap_type": "indirect", "valence_top_at": "zone-boundary point k = (0, 0.5, −0.5)", "conduction_bottom_at": "near k = (−0.11, 0.09, 0.17)", "least_direct_gap_eV": 4.06, "least_direct_gap_at": "zone-boundary point k = (0, 0.5, −0.5)", "band_gap_with_spin_orbit_eV": 3.82, "least_direct_gap_with_spin_orbit_eV": 3.91}, "ground_state": {"method": "r²SCAN", "program": "dft", "energy_above_hull_meV_per_atom": 0, "band_gap_eV": 3.12, "band_gap_with_spin_orbit_eV": 2.99, "magnetic_order": "none"}, "run_times": {"this_property": ["HSE06 single point with band energies, 2 runs (16 atoms): 20 s (18 k-points, bands at 3 k-points) and 33 s (36 k-points, bands at 10 k-points) on 16 vCPUs.", "HSE06+SOC single point with band energies (16 atoms, 18 k-points, bands at 3 k-points): 2.4 min on 16 vCPUs (AMD EPYC).", "Together these used 53 vCPU-minutes."]}}